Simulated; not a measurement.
{"formula": "BeSe", "space_group": "P6_3mc", "property": "point defect", "of": {"defect": "Br on Se's site"}, "method": {"name": "r²SCAN supercell at one k-point, searched from several starting structures in PBEsol, corrected for its size, and set against HSE06's band edges", "program": "VASP 6.6.1, with our DFT code for the band edges and the permittivity, and pydefect 0.10.1 for the correction"}, "notes": ["Charges from +1 to −1 were calculated, in a supercell of 56 atoms whose images lie 9.6 Å apart. There, at one mean-value k-point, away from Γ, VASP relaxed twelve defect structures with PBEsol, and then, with r²SCAN, the best at each charge that the defect held. A relaxation stops, often at its first step in the second functional, once it is predicted to gain under 4 meV more in the first or 8 meV in the second, and that gain is counted. One that runs out of steps may have up to 50 meV left. The size correction (after Kumagai and Oba) uses a static permittivity of 7.3 to 7.7 by axis.", "The remaining notes are on the crystal's structure and ground state.", "The gap in r²SCAN is typically 20 to 30% too narrow, by our tests."], "caution": "Some of these results are doubtful; see the notes after them.", "structure": {"cell": {"a": 3.64, "c": 6.004}, "sites": [["Be", "2b", "1/3", "2/3", 0], ["Se", "2b", "1/3", "2/3", 0.3738]], "relaxed_in": "r²SCAN", "starting_structure": "a calculated one from the Alexandria database"}, "values": {"host_band_gap_eV": 4.12, "stable_charges": [1, -1], "transition_levels": [{"charges": "+1/-1", "above_valence_band_eV": 3.06, "below_conduction_band_eV": 1.06}], "formation_energy_with_fermi_level_at_valence_band_top_eV": {"+1": -0.7, "0": 2.74, "-1": 5.41}, "formation_energy_with_fermi_level_in_mid_gap_eV": 1.36, "growth_for_these_energies": {"favours_the_defect": "most", "chemical_potentials_from_elements_at_0_K_eV": {"Br": -1.74, "Se": -1.86}, "in_equilibrium_with": ["elemental Be", "solid BeBr₂ from the Materials Project"]}, "capture_of_a_carrier": {"charge_before": -1, "captures": "hole", "zero_phonon_line_eV": 2.68, "relaxation_energy_eV": 1.01, "mean_phonon_energy_meV": 54, "huang_rhys_factor": null, "classical_barrier_to_nonradiative_capture_eV": 0.68, "emission_peak_if_radiative_eV": 1.66, "emission_width_at_300_K_eV": 0.62}}, "ground_state": {"method": "r²SCAN", "program": "our DFT code", "energy_above_hull_meV_per_atom": 7, "magnetic_order": "none"}, "notes_on_the_results": {"notes": ["Aligned by the mean electrostatic potential, HSE06's valence-band top lies 0.32 eV below r²SCAN's, and its conduction-band bottom 0.09 eV above r²SCAN's, whose gap is 3.71 eV with the supercell's settings. Unless it is said below, a deep level stays put while those edges move, so its depth changes by that edge's shift.", "The level (+1/−1) takes more than one electron at once (negative U), and there the charge 0 lies 0.38 eV higher.", "At a charge of +1, it has 4 Be at 2.40 to 2.43 Å, where Se had 4 Be at 2.24 Å. At a charge of −1, it has 3 Be at 2.28 to 2.35 Å, where Se had 4 Be at 2.24 Å (of which 1 Be is now 3.34 Å away), and 3 Be atoms have moved 0.9 to 1.0 Å off their sites.", "At a charge of −1 the defect can capture a hole from the valence-band top, which frees 2.68 eV. The atoms then move, by 6.3 amu^½ Å in mass-weighted distance, and give 1.01 eV to phonons, so the emission peaks at 1.66 eV. Of that relaxation, 0.05 eV is the correction for the cell's size, mostly for the ions' polarisation beyond it. The motion and its forces are only those within the cell. By the forces that set off that motion, the phonons' mean energy is 54 meV, and so the Huang–Rhys factor is 19. That makes the band 0.55 eV wide at half its height in the cold, and 0.62 eV at 300 K. The two states' parabolas cross 0.68 eV up, which is the classical barrier to capture without light. Any error in HSE06's gap passes into these energies. This capture is at the level (0/−1), 2.68 eV above the valence-band top and 1.45 eV below the conduction-band bottom. That isn't among the levels above, since the state at a charge of 0 misses being stable by 0.38 eV where it comes nearest. In that state, with one unpaired electron and 46% of the atoms' spin on one Be, it has 3 Be at 2.32 Å, where Se had 4 Be at 2.24 Å (of which 1 Be is now 3.32 Å away), and one Be atom has moved 1.0 Å away from the defect's site. Stiff modes rule the phonons' mean energy, and far softer ones the atoms' motion, so that Huang–Rhys factor can't be trusted. In our tests in GaN, this method's emission peaks were 0.15 to 0.9 eV too low.", "Br₂ is taken as no richer than at 1000 K and 1 bar, and all else is at 0 K. With the Fermi level less than 0.70 eV above the valence-band top its energy is below zero, so it would form until it had pushed the Fermi level back.", "Only the nearest neighbours are listed, so longer bonds may be left out. HSE06 often makes so wide a gap too narrow, by a few tenths of an eV or, in the widest, by over 2 eV, so levels may lie further from one edge or both than is given, and one just inside the true gap may be missed. The edges' error also passes into the formation energies of charged states, and of those with a shallow or localised carrier.", "The remaining notes are on the crystal's structure and ground state.", "The crystal lies 7 meV per atom above another structure of this formula, one from the Materials Project in space group F-43m."], "on_the_method": {"known_error": "Twenty donors' levels were 0.15 eV from measured ones on average, but the seven deeper than 0.1 eV were 0.4 off and the worst 1.4; formation energies were 0.5 eV off for Schottky and Frenkel pairs, nearly all in halides, and a like calculation of neutral oxygen vacancies was 0.8 eV off."}}, "run_times": {"this_property": ["Our DFT code, r²SCAN single point (4 atoms, 196 k-points): 4 s on 4 vCPUs (Intel Xeon).", "Our DFT code, HSE06 single point with band energies (4 atoms, 75 k-points, bands at 4 k-points): 7 s on 16 vCPUs (AMD EPYC).", "Our DFT code, r²SCAN single point with band energies (4 atoms, 320 k-points, bands at 4 k-points): 4 s on 4 vCPUs (Intel Xeon).", "Our DFT code, r²SCAN DFPT Γ-point phonons, permittivity and Born charges with their ground state (4 atoms, 196 k-points, further k-points of its own for the field's response): 19 s on 4 vCPUs (AMD EPYC).", "pydefect, finite-size charge corrections, 12 runs: 2 s each on 4 vCPUs (Intel Xeon), summing to 24 s.", "Its runs, timed or not, include those on the perfect crystal, and any on an element, but not those behind its hull of competing phases."]}}